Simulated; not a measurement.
{"layers_of": "C2H5", "formula": "C2H5", "series": "Only the coverage changes.", "face": "θ-CuAl₂(101)", "about": "Part of a network of reactions for the thermal atomic layer deposition of CuAl2 on itself. The slab was cut from the crystal at rev-vdW-DF2's lattice (a = 6.044, c = 4.870 Å), and is 6.3 Å thick, with its lowest 42% of atoms held and Al and Cu outermost. In rev-vdW-DF2 its surface energy is 20% above that of the lowest face that was tried, (001), at chemical potentials midway between those of the film's equilibria with its two neighbouring solids. In rev-vdW-DF2's tests of this slab with Cl, CO and an adatom, a finer k-mesh than the energies' moved an energy of adsorption by up to 0.03 eV (2.5%), a wider cell (where the site was the same) by 0.01 eV (1.1%), and more held layers by 0.11 eV (10.4%), where the percentages are of those energies' mean size. By rev-vdW-DF2's static energies this ending would take up more Al even at the film's Al-poor limit, so a lone fragment here binds to a face that would probably be partly covered. The film is taken to be this form of the crystal, though it may grow in another, or be amorphous.", "method": "Plane-wave PAW DFT in our DFT code. rev-vdW-DF2 made the structures and vibrations, from starts that learned potentials proposed, and r²SCAN+rVV10, optB88-vdW and RPBE are single points on those structures. optB88-vdW is close kin to rev-vdW-DF2, so their agreement shows little. RPBE has no dispersion, so it binds large fragments too weakly, to the slab and to each other. A star marks what is adsorbed. Energies are electronic, with no zero-point energy unless they say so. PET-MAD ran with D3 dispersion. The slab is Al48Cu24, with its lowest 30 atoms held, in a cell of 1.41 nm² by 25 Å, with a dipole correction. Its k-mesh is 2×2 shifted for structures and 3×3 shifted for energies, which are extrapolated from a Gaussian smearing of 0.2 eV. Each energy had a search for lower electronic states. rev-vdW-DF2's also tested for a magnet, and the other methods have spin only where it found one. Each layer is the lowest that was found with every copy whole and touching the slab, and with no atom of the slab over about 1.8 Å from its site. It has to repeat with the cell, so an order that doesn't fit is missed. Copies may not come within bonding distance, of about 1.25 single bonds, except by metal, Si or B atoms, or as bare P. Nothing here tests a layer against breaking up, or against a compound of the film.", "known_errors": ["Against 9 binding energies of H, O and small molecules on Ru, Rh and Ir, derived from measurements, the mean absolute error was 0.33 eV (29% of the mean size) in rev-vdW-DF2, 0.49 (43%) in r²SCAN+rVV10, 0.33 (29%) in optB88-vdW and 0.29 (25%) in RPBE. In rev-vdW-DF2, all of them were too strong. RPBE's error is mostly that of NH₃ and two alkanes, which it binds too weakly or not at all. In rev-vdW-DF2, 7 differences between them of over 0.2 eV (0.61 on average) were 25% off, and 100% had the right sign. So rev-vdW-DF2 missed our pass mark (0.2 eV and 25%, with differences under 50% off and 85% right in sign). Trends between faces are barely tested. No measured case had a halogen, a precursor or a large ligand, or was on Mo or a compound.", "Against the 7 densest layers seen in vacuum on Ru and Rh, the mean absolute error was 0.10 of a layer (17% of the mean size) in rev-vdW-DF2, 0.14 (23%) in r²SCAN+rVV10, 0.10 (17%) in optB88-vdW and 0.08 (14%) in RPBE. Ours end where one more molecule binds by under 30 kT, partly at assumed temperatures, and Cl's and Br's were 56% and 31% too dense in rev-vdW-DF2, though slow sticking may limit the measured ones. Against 2 measured falls of binding with coverage on Ru, the mean absolute error was 0.18 eV (41% of the mean size) in rev-vdW-DF2, 0.15 (34%) in r²SCAN+rVV10, 0.18 (40%) in optB88-vdW and 0.07 (16%) in RPBE. So rev-vdW-DF2 met our pass mark (20% in the layers, and 0.2 eV and 50% in the falls). No measured case was of a large ligand, or on Mo or a compound.", "For 42 random fragments and faces, a search twice as long from another seed differed by 0.010 eV a copy on average over 216 counts (4% of their mean change with coverage), and 0.24 at worst, where no atom of the slab had moved by over 0.8 Å. Where one had, it was 0.037 eV a copy on average over 69 counts (11% of their mean change with coverage), and 0.23 at worst.", "In 54 random cases with no spin in the narrower cells, VASP's r²SCAN+rVV10 gave the changes in a copy's mean energy with coverage within 0.011 eV of this program's on average (2.4% of their mean size), and 0.05 eV at worst."], "search": "At each count the learned potential PET-MAD began 80 to 128 relaxations, of ordered and random arrangements and of changes to the lowest. Another learned potential also ranked the lowest, with short anneals. DFT relaxed up to 7 of each count, and a lower one may exist.", "reaction": "2 CH4(g) → C2H5* + 1.5 H2(g)", "how_to_read": "A further copy's energy is the mean for those added since the row before. Structures have z from the clean slab's highest atom, and leave out H. Distances between copies leave out H.", "clean_face_in_rev-vdW-DF2": {"sides_Å": [[12.09, 0.0], [-3.02, 11.64]], "repeats_of_its_smallest_cell": 6, "work_function_eV": 4.6, "highest_atoms_Å": "Cu -0.02 5.92 -2.20; Cu 6.03 5.92 -2.20; Cu 3.01 2.04 -2.20; Cu 9.05 2.04 -2.20; Cu 9.05 9.81 -2.20; Cu 3.01 9.81 -2.20; Al 10.03 4.37 -1.84; Al 3.99 4.37 -1.84; Al 0.96 0.49 -1.84; Al 7.01 0.49 -1.84; Al 7.01 8.26 -1.84; Al 0.96 8.26 -1.84; Al 2.02 5.88 -0.70; Al 8.06 5.88 -0.70; Al 5.04 2.00 -0.70; Al 11.09 1.99 -0.70; Al -1.00 9.76 -0.70; Al 5.04 9.76 -0.70; Cu 0.02 4.31 -0.32; Cu 6.06 4.31 -0.31; Cu 3.04 0.43 -0.31; Cu 9.08 0.42 -0.32; Cu 9.08 8.19 -0.32; Cu 3.04 8.19 -0.32; Al 4.68 6.40 0.00; Al -1.36 6.40 0.00; Al 7.71 2.52 0.00; Al 1.66 2.52 0.00; Al 1.66 10.29 0.00; Al 7.71 10.28 0.00"}, "layers": [{"copies": 1, "per_nm²": 0.7, "each_further_copy_eV": {"rev-vdW-DF2": 0.95, "r²SCAN+rVV10": 0.95, "optB88-vdW": 0.9, "RPBE": 1.5, "range": "0.60 eV, 56% of their mean size (0.05 eV without RPBE)", "signs": "agree"}, "in_rev-vdW-DF2": {"copies_by_their_bonds": {"C to 1 Al": 1}, "bonds_to_the_slab_Å": {"C–Al": "2.01"}, "mean_bader_charge_e": -0.66, "work_function_eV": 4.48, "largest_move_of_a_slab_atom_Å": 0.11, "structure_Å": "C -0.82 5.97 1.84; C -2.00 5.87 2.80"}}, {"copies": 3, "per_nm²": 2.1, "each_further_copy_eV": {"rev-vdW-DF2": 0.94, "r²SCAN+rVV10": 0.92, "optB88-vdW": 0.88, "RPBE": 1.59, "range": "0.71 eV, 66% of their mean size (0.06 eV without RPBE)", "signs": "agree"}, "mean_of_all_copies_eV": {"rev-vdW-DF2": 0.94, "r²SCAN+rVV10": 0.93, "optB88-vdW": 0.88, "RPBE": 1.56}, "in_rev-vdW-DF2": {"copies_by_their_bonds": {"C to 1 Al": 3}, "bonds_to_the_slab_Å": {"C–Al": "2.02"}, "to_the_nearest_other_copy_Å": "3.81 to 4.39", "mean_bader_charge_e": -0.67, "work_function_eV": 4.22, "largest_move_of_a_slab_atom_Å": 0.15, "structure_Å": "C 2.19 9.65 1.79; C 3.06 10.71 2.48; C 5.21 5.74 1.79; C 5.99 6.85 2.51; C 8.14 2.23 1.93; C 8.89 3.45 2.49"}}, {"copies": 5, "per_nm²": 3.6, "each_further_copy_eV": {"rev-vdW-DF2": 0.97, "r²SCAN+rVV10": 0.99, "optB88-vdW": 0.89, "RPBE": 1.6, "range": "0.71 eV, 64% of their mean size (0.10 eV without RPBE)", "signs": "agree"}, "mean_of_all_copies_eV": {"rev-vdW-DF2": 0.95, "r²SCAN+rVV10": 0.95, "optB88-vdW": 0.89, "RPBE": 1.57}, "in_rev-vdW-DF2": {"copies_by_their_bonds": {"C to 1 Al": 5}, "bonds_to_the_slab_Å": {"C–Al": "2.02 to 2.03"}, "to_the_nearest_other_copy_Å": "3.78 to 4.23", "mean_bader_charge_e": -0.67, "work_function_eV": 4.08, "largest_move_of_a_slab_atom_Å": 0.17, "structure_Å": "C 8.22 2.08 1.84; C 7.06 2.13 2.84; C 2.03 2.22 1.93; C 2.87 3.36 2.51; C 8.18 9.66 1.83; C 9.01 10.77 2.50; C 2.28 10.03 1.89; C 1.31 10.55 2.96; C -0.84 5.69 1.79; C -0.03 6.79 2.48"}}, {"copies": 6, "per_nm²": 4.3, "each_further_copy_eV": {"rev-vdW-DF2": 1.01, "r²SCAN+rVV10": 0.94, "optB88-vdW": 0.93, "RPBE": 1.94, "range": "1.01 eV, 84% of their mean size (0.08 eV without RPBE)", "signs": "agree"}, "mean_of_all_copies_eV": {"rev-vdW-DF2": 0.96, "r²SCAN+rVV10": 0.95, "optB88-vdW": 0.89, "RPBE": 1.63}, "in_rev-vdW-DF2": {"copies_by_their_bonds": {"C to 1 Al": 6}, "bonds_to_the_slab_Å": {"C–Al": "2.02 to 2.03"}, "to_the_nearest_other_copy_Å": "3.53 to 3.60", "mean_bader_charge_e": -0.67, "work_function_eV": 3.95, "largest_move_of_a_slab_atom_Å": 0.17, "structure_Å": "C 8.24 1.85 1.80; C 9.12 2.92 2.46; C 2.08 2.16 1.91; C 2.94 3.30 2.45; C 8.12 9.92 1.91; C 8.98 11.07 2.45; C 2.20 9.62 1.80; C 3.08 10.69 2.46; C 5.10 6.04 1.91; C 5.96 7.19 2.45; C -0.82 5.74 1.80; C 0.05 6.80 2.46"}}, {"copies": 7, "per_nm²": 5.0, "each_further_copy_eV": {"rev-vdW-DF2": 1.44, "r²SCAN+rVV10": 1.69, "optB88-vdW": 1.3, "RPBE": 2.21, "range": "0.91 eV, 55% of their mean size (0.39 eV without RPBE)", "signs": "agree"}, "mean_of_all_copies_eV": {"rev-vdW-DF2": 1.03, "r²SCAN+rVV10": 1.06, "optB88-vdW": 0.95, "RPBE": 1.72}, "in_rev-vdW-DF2": {"copies_by_their_bonds": {"C to 1 Al": 7}, "bonds_to_the_slab_Å": {"C–Al": "2.02 to 2.05"}, "to_the_nearest_other_copy_Å": "3.48 to 3.85", "mean_bader_charge_e": -0.66, "work_function_eV": 4.04, "largest_move_of_a_slab_atom_Å": 0.51, "structure_Å": "C 4.73 9.32 1.79; C 4.93 10.55 2.69; C 8.40 9.60 1.70; C 9.27 10.66 2.39; C 2.28 2.22 1.85; C 1.30 2.71 2.93; C 5.09 5.72 1.79; C 3.93 5.72 2.79; C 1.36 10.14 2.00; C 0.75 8.85 2.56; C 8.43 2.44 1.84; C 7.43 2.68 2.98; C -1.12 5.71 1.88; C -2.26 6.01 2.86"}}, {"copies": 9, "per_nm²": 6.4, "each_further_copy_eV": {"rev-vdW-DF2": 1.56, "r²SCAN+rVV10": 1.68, "optB88-vdW": 1.43, "RPBE": 2.71, "range": "1.28 eV, 69% of their mean size (0.25 eV without RPBE)", "signs": "agree"}, "mean_of_all_copies_eV": {"rev-vdW-DF2": 1.15, "r²SCAN+rVV10": 1.19, "optB88-vdW": 1.06, "RPBE": 1.94}, "in_rev-vdW-DF2": {"copies_by_their_bonds": {"C to 1 Al": 9}, "bonds_to_the_slab_Å": {"C–Al": "2.02 to 2.04"}, "to_the_nearest_other_copy_Å": "3.47", "mean_bader_charge_e": -0.66, "work_function_eV": 4.04, "largest_move_of_a_slab_atom_Å": 0.58, "structure_Å": "C 10.53 6.30 1.98; C 9.17 6.18 2.65; C 4.82 9.29 1.85; C 4.86 10.50 2.79; C 10.87 1.53 1.85; C 10.90 2.73 2.79; C 1.47 10.18 1.98; C 0.10 10.06 2.65; C 2.71 2.00 1.56; C 2.19 1.96 3.00; C 5.73 5.88 1.56; C 5.21 5.84 3.00; C 1.80 5.41 1.85; C 1.83 6.62 2.79; C 7.51 2.42 1.98; C 6.14 2.30 2.65; C 8.75 9.76 1.56; C 8.23 9.72 3.00"}}, {"copies": 10, "per_nm²": 7.1, "each_further_copy_eV": {"rev-vdW-DF2": 2.58, "r²SCAN+rVV10": 2.7, "optB88-vdW": 2.55, "RPBE": 3.86, "range": "1.31 eV, 45% of their mean size (0.15 eV without RPBE)", "signs": "agree"}, "mean_of_all_copies_eV": {"rev-vdW-DF2": 1.29, "r²SCAN+rVV10": 1.35, "optB88-vdW": 1.21, "RPBE": 2.13}, "in_rev-vdW-DF2": {"copies_by_their_bonds": {"C to 1 Al": 9, "C to 1 Al and 1 Cu": 1}, "bonds_to_the_slab_Å": {"C–Al": "2.01 to 2.15", "C–Cu": "2.19"}, "to_the_nearest_other_copy_Å": "3.12 to 3.48", "mean_bader_charge_e": -0.66, "work_function_eV": 3.96, "largest_move_of_a_slab_atom_Å": 0.7, "structure_Å": "C 2.49 2.96 1.61; C 2.08 2.45 2.99; C 2.48 8.81 1.66; C 3.71 9.39 2.37; C 7.64 1.44 1.85; C 7.02 2.07 3.11; C -0.57 5.60 1.61; C 0.58 6.03 2.52; C 7.36 9.21 1.90; C 7.05 10.05 3.14; C 4.49 0.12 1.52; C 4.45 -0.12 3.04; C 11.06 1.56 1.79; C 10.65 2.48 2.94; C -1.59 10.21 1.88; C -1.40 9.21 3.01; C 4.83 6.22 1.98; C 4.71 5.00 2.90; C 7.97 5.06 1.68; C 8.23 5.92 2.93"}}, {"copies": 12, "per_nm²": 8.5, "mean_of_all_copies_eV": {"rev-vdW-DF2": 1.55, "r²SCAN+rVV10": 1.63, "optB88-vdW": 1.46, "RPBE": 2.48}, "in_rev-vdW-DF2": {"copies_by_their_bonds": {"C to 1 Al": 10, "C to 1 Al and 1 Cu": 1, "C to 1 Al and 1 Cu; H to 1 Al": 1}, "bonds_to_the_slab_Å": {"C–Al": "1.99 to 2.14", "C–Cu": "2.14 to 2.31", "H–Al": "1.98"}, "to_the_nearest_other_copy_Å": "3.05 to 3.19", "mean_bader_charge_e": -0.67, "work_function_eV": 4.05, "largest_move_of_a_slab_atom_Å": 1.61, "structure_Å": "C 4.57 7.07 1.41; C 4.86 6.91 2.91; C 10.78 0.51 1.39; C 10.64 0.42 2.92; C 7.31 5.50 1.51; C 8.09 5.56 2.82; C -1.62 9.99 1.99; C -0.70 10.50 3.12; C -0.58 6.89 2.87; C -1.35 6.78 4.20; C 3.13 11.36 1.77; C 4.44 10.77 2.29; C 7.92 2.36 2.01; C 6.89 2.60 3.12; C 2.46 4.96 2.28; C 2.82 4.50 3.71; C 1.64 8.70 1.55; C 2.12 8.76 3.01; C 2.09 1.85 1.72; C 3.54 1.89 2.18; C 10.80 4.19 1.45; C 11.33 3.76 2.82; C 7.54 8.85 1.84; C 7.59 9.01 3.36"}}, {"copies": 13, "per_nm²": 9.2, "mean_of_all_copies_eV": {"rev-vdW-DF2": 1.75, "r²SCAN+rVV10": 1.8, "optB88-vdW": 1.69, "RPBE": 2.74}, "in_rev-vdW-DF2": {"copies_by_their_bonds": {"C to 1 Al": 9, "C to 1 Al and 1 Cu": 4}, "bonds_to_the_slab_Å": {"C–Al": "1.99 to 2.33", "C–Cu": "2.09 to 2.34"}, "to_the_nearest_other_copy_Å": "3.00 to 3.18", "mean_bader_charge_e": -0.64, "work_function_eV": 3.9, "largest_move_of_a_slab_atom_Å": 0.87, "structure_Å": "C -1.46 7.49 1.66; C -1.04 7.23 3.11; C 4.54 4.38 1.34; C 5.21 3.93 2.63; C 10.57 4.41 1.14; C 11.04 3.90 2.50; C 4.96 7.58 1.80; C 5.09 7.07 3.25; C 1.71 2.34 1.89; C 2.87 1.91 2.79; C 10.89 0.42 1.20; C 10.87 0.42 2.73; C -0.99 10.87 1.13; C -0.61 10.56 2.57; C 7.64 5.58 1.66; C 8.26 5.84 3.03; C 3.14 11.61 1.96; C 4.33 10.95 2.65; C 7.86 9.11 2.23; C 7.26 9.28 3.65; C 8.33 2.13 1.88; C 7.86 2.39 3.32; C 1.78 8.88 1.62; C 2.02 8.99 3.14; C 1.41 5.68 1.54; C 2.05 5.67 2.92"}}, {"copies": 14, "per_nm²": 9.9, "mean_of_all_copies_eV": {"rev-vdW-DF2": 1.93, "r²SCAN+rVV10": 1.99, "optB88-vdW": 1.87, "RPBE": 2.94}, "in_rev-vdW-DF2": {"copies_by_their_bonds": {"C to 1 Al": 9, "C to 1 Al and 1 Cu": 3, "C to 1 Cu": 1, "C to 1 Al and 1 Cu; H to 1 Al": 1}, "bonds_to_the_slab_Å": {"C–Al": "1.98 to 2.52", "C–Cu": "2.08 to 2.17", "H–Al": "1.96"}, "to_the_nearest_other_copy_Å": "2.92 to 3.12", "mean_bader_charge_e": -0.62, "work_function_eV": 3.91, "largest_move_of_a_slab_atom_Å": 1.08, "structure_Å": "C 1.77 10.42 1.84; C 1.87 9.75 3.21; C -1.27 12.04 1.55; C -1.03 11.61 3.02; C 4.79 11.18 1.18; C 4.90 11.06 2.70; C 7.54 5.67 2.16; C 7.90 6.28 3.51; C 1.03 6.86 1.83; C 0.98 6.73 3.36; C 10.82 1.20 1.21; C 10.68 1.25 2.74; C -1.99 7.64 1.51; C -1.26 8.84 2.06; C 3.99 7.87 1.47; C 5.34 8.13 2.09; C 10.70 4.69 1.52; C 10.77 4.66 3.05; C 7.96 10.03 1.98; C 7.98 9.46 3.40; C 4.82 2.27 1.65; C 4.92 1.53 2.97; C 8.16 2.59 1.93; C 7.55 2.92 3.30; C 4.12 5.25 2.75; C 4.54 5.91 4.07; C 1.67 3.59 1.60; C 1.78 3.13 3.05"}}], "denser_layers": "The search stopped once further copies bound over 3.5 eV more weakly than a lone one on PET-MAD. The last rows may lie past any real saturation.", "lower_structures": ["In rev-vdW-DF2, with 13 in the cell, a start in which one of the slab's atoms left its site ended 6.24 eV a cell lower, so that layer is at best metastable.", "In rev-vdW-DF2, with 14 in the cell, a start in which one of the slab's atoms left its site ended 3.05 eV a cell lower, so that layer is at best metastable."], "whether_the_methods_agree_on_further_copies": {"margin_eV": 0.05, "on_each_member's_sign": {"agree": 7, "disagree": 0}, "on_each_pair's_order": {"agree": 14, "disagree": 0, "too_close_to_tell": 7}}, "doubts": ["Some of these results are doubtful; see the notes after them."], "notes_on_the_results": {"doubts": ["With 12, 13, 14 in the cell, atoms of the slab move by up to 1.6 Å, which the listed structures don't show. So those energies include a lifting of atoms or a rebuilding of the face, which wasn't searched for itself. They can lie several eV a cell above the lowest, so no further copy's energy is listed between such a row and the next."]}, "run_times": ["a search for a fragment's layers with the learned potential PET-MAD (170 atoms): 9,601 s on 16 vCPUs (AMD EPYC).", "anneals by molecular dynamics, and relaxations with a learned potential, and not DFT, 10 runs (79 to 170 atoms): 26 to 113 s each on one shared H100.", "relaxations with a learned potential, and not DFT, 10 runs (79 to 170 atoms): 1 to 5 s each on one shared H100.", "rev-vdW-DF2 relaxation of a slab in our DFT code, 46 runs (72 to 170 atoms): 32 to 1,483 s each on 16 vCPUs (AMD EPYC, Intel Xeon).", "rev-vdW-DF2 single point on a slab in our DFT code, with a search for lower electronic states, 12 runs (72 to 170 atoms): 18 to 941 s each on 16 vCPUs (AMD EPYC, Intel Xeon).", "r²SCAN+rVV10 single point on a slab in our DFT code, with a search for lower electronic states, 11 runs (72 to 170 atoms): 112 to 612 s each on 16 vCPUs (AMD EPYC, Intel Xeon).", "optB88-vdW single point on a slab in our DFT code, with a search for lower electronic states, 11 runs (72 to 170 atoms): 32 to 179 s each on 16 vCPUs (AMD EPYC, Intel Xeon).", "RPBE single point on a slab in our DFT code, with a search for lower electronic states, 11 runs (72 to 170 atoms): 27 to 121 s each on 16 vCPUs (AMD EPYC, Intel Xeon)."]}